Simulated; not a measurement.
{"subject": "A step of wet etching: the Ge–Si bond of Ge(GeH₃)(SiH₃)(OH)–SiH₃, attacked in water by HF, with 3 further water molecules", "context": "The cluster is a free molecule that stands for one site of SiGe, with no lattice to hold it. The etchant is met in dilute HF. Clusters and etchants are crossed systematically, so this needn't be a workable etch, and one step's rate isn't a film's etch rate.", "cluster_smiles": "[OH][Ge:1]([SiH3])([GeH3])[SiH3:2]", "etchant_smiles": "[FH:3]", "numbered_atoms": "1 is the centre, 2 leaves it, and 3 or an atom like it attacks. Protons on N, O, S and halogens are free to move, so the names are of the starting forms.", "total_charge": 0, "method": {"search": "A learned potential (OrbMol-v2), with a correction for the solvent that we fitted to DFT, searched at random for the complexes, intermediates and saddles, with protons passing directly or by way of the other molecules. It kept only paths on which the named etchant breaks the named bond, though a water may bind the centre too, and which leave the cluster's other bonds whole. So an attack by another of the molecules, on another bond or on a capping group may be faster. Most of that search ran on a quicker network that we taught to copy the potential, which then refined the lowest. All structures are closed shells, so no path by way of radicals, or of the solid's own electrons and holes, was searched.", "structures_and_vibrations": "B3LYP-D4 in PySCF, in a C-PCM continuum of water with SMD's radii (but at least 2 Å for metals), then converged the lowest candidates, followed each saddle downhill to both its ends by relaxations in short steps, and gave the vibrations, by differences of its forces. Its basis is def2-SVP on H to F, and def2-TZVP on heavier atoms without the main groups' f functions, with diffuse functions on N, chalcogens and halogens. Every structure, vibration and energy here is from DFT or beyond. ", "energies": "Final energies are single points by PySCF, in the def2-TZVPD basis with density fitting, in SMD's continuum of water at 25 °C, with SMD18's radii for Br and I and at least 2 Å for each metal. Elements past Kr have def2's scalar-relativistic core potentials, and there is no other relativity, no spin–orbit coupling and no counterpoise correction. The second continuum is C-PCM, with 1.2 times the van der Waals radii (1.32 Å for H, and at least 2.4 Å for metals) and no surface tensions. The values in a vacuum are on the same structures. There most ions with two or more negative charges don't bind their last electrons, which only the basis holds in. CCSD(T) is a composite estimate of its basis limit in a vacuum, with ωB97M-V's solvation energy added: Hartree–Fock in quadruple zeta, MP2's correlation extrapolated from triple and quadruple zeta (both by PySCF), and Psi4's DLPNO-CCSD(T) less its local MP2 in triple zeta, with its normal cut-offs, but for a tight one on pairs and looser ones on triples. The bases are jun-cc-pV(n+d)Z for H, B to F and Al to Cl, cc-pwCVnZ for the d block, and aug-cc-pwCVnZ less its highest diffuse shell for the heavier p block, with core potentials from Cu on. The d block's outer cores and the heavier p block's d shells are correlated, and other cores are frozen. On 14 small reactions of ours, the local approximation was 0.014 eV (0.6% of their mean size) from canonical CCSD(T) on average, and at most 0.04 eV (3%), and bound every complex a little too weakly.", "charges_and_bond_orders": "Charges, Wiberg's bond orders (both in intrinsic atomic orbitals) and frontier levels are ωB97M-V's in SMD. Atoms are numbered by their lines in that point's own structure, and angles are in degrees.", "free_energies": "A free energy adds to each method's energy the zero-point and thermal terms of a rigid rotor and harmonic oscillator, with Grimme's free-rotor entropy for soft modes, at 1 mol/L. Each state is the lowest arrangement that was found for it, with no symmetry number or entropy of conformers, so values are for one bond. Changes of conformer and of hydrogen bonds, the moves of protons away from an intermediate's centre or within the reactants' and products' complexes, and a metal's uptake of water are all taken to be fast.", "barriers_and_rates": "The barrier is the largest rise in free energy along the path, from the separate reactants, their complex, or any intermediate that is reached before that rise's top. B3LYP-D4, with estimated thermal terms, judges which minima off the path are so reached. But where such a minimum seemed deep enough to raise the barrier, and its way in lay within about 30 kJ/mol of that top, ωB97M-V at 25 °C settles it for all methods. Every method's barrier is along the path that is lowest by ωB97M-V, which needn't be its own lowest. Rates are Eyring's, with no tunnelling or recrossing. The continuum is that of pure water at 25 °C at every temperature, which is a rough stand-in for a hot or concentrated bath, and its own entropy is counted in the energy. Bringing molecules together costs a gas's entropy here, so a barrier from the separate reactants probably grows too fast with temperature, by roughly 15 kJ/mol in 100 K, and these rates give no reliable activation energy."}, "known_errors": "These calculations missed their check against measurements, in every method. On 31 measured rates of molecules in water, ωB97M-V's barriers are 13 kJ/mol (17%) off on average, which is over a hundredfold in rate. It orders 49 of 53 clearly different pairs of molecules' rates rightly, but its differences are about as far off as the measured ones are large. Against 19 etch rates of Si, Ge and their compounds, each taken as one site's barrier, it's 27 kJ/mol (30%) off, and orders only 16 of 21 clear pairs rightly, so it doesn't predict selectivities. Its 22 activation energies are 30 kJ/mol (51%) too low on average. No molecule tested an oxidation, fluoride's attack on Si, or any bond of Si or Ge but Si–O, and nothing tested HfO₂, ZrO₂, a low-k film or any III–V compound but AlN. For bonds of Ge, ωB97M-V rightly makes SiGe slower than Si in TMAH, but with a barrier 40 kJ/mol (46%) too high. That of Ge in H₂O₂ is 57 (83%) too high, which wrongly makes it slower than Si there, though it really etches far faster. In our own tests, three new searches in place of the one, with an earlier and less thorough way of following them up, moved 102 barriers by 4 kJ/mol (6%) on average, 13 of them by over 10, and by at most 26. Converging and vibrating the structures again in a triple-zeta basis on every atom moved 21 smaller cases' barriers by 1.2 kJ/mol (1.4%) on average, and by at most 4. The forces leave out the grid's response. Adding it, on a finer grid, moved 34 structures' free energies by 0.3 kJ/mol on average (0.4% of a typical barrier), and by at most 3.", "separate_reactants": {"about": "The zero of every level is the cluster alone at 1 mol/L, and the etchant together with its waters at 1 mol/L, each in the continuum.", "cluster": {"centre": "Ge2", "centre's_charge": 0.37, "centre's_neighbours": [{"atoms": "Ge2–Si4", "group": "SiH₃, which leaves", "length_ang": 2.404, "bond_order": 0.96, "charge": 0.42}, {"atoms": "Ge2–O1", "group": "OH", "length_ang": 1.852, "bond_order": 0.73, "charge": -0.89, "hydrogen_bonds_accepted": 0, "angle_from_the_leaving_atom": 107}, {"atoms": "Ge2–Si3", "group": "SiH₃", "length_ang": 2.397, "bond_order": 0.97, "charge": 0.44, "angle_from_the_leaving_atom": 113}, {"atoms": "Ge2–Ge5", "group": "GeH₃", "length_ang": 2.45, "bond_order": 0.95, "charge": 0.27, "angle_from_the_leaving_atom": 113}], "highest_filled_eV": -9.115, "lowest_empty_eV": 0.834}, "etchant_with_its_waters": {"molecules": "HF + 3 H₂O", "highest_filled_eV": -11.694}}, "mechanism": "direct: no adduct of the new group was found to lie on the path", "lowest_path_found": [{"point": "the reactants' complex", "molecules": "Ge₂Si₂H₁₀O + HF + 3 H₂O", "free_energy_at_25_C_kJ_per_mol": {"ωB97M-V": 17.9, "PBE0-D3(BJ)": 12.8, "r²SCAN-D4": 14.4, "LC-ωPBE-D3(BJ)": 15.7, "ωB97M-V in C-PCM": 21.4}, "energy_without_thermal_terms_by_ωB97M-V_kJ_per_mol": -36.7, "centre": "Ge2", "centre's_charge": 0.34, "centre's_neighbours": [{"atoms": "Ge2–Si5", "group": "SiH₃, which leaves", "length_ang": 2.399, "bond_order": 0.97, "charge": 0.45}, {"atoms": "Ge2–O1", "group": "OH", "length_ang": 1.878, "bond_order": 0.67, "charge": -0.78, "hydrogen_bonds_accepted": 1, "angle_from_the_leaving_atom": 102}, {"atoms": "Ge2–Si3", "group": "SiH₃", "length_ang": 2.401, "bond_order": 0.97, "charge": 0.45, "angle_from_the_leaving_atom": 115}, {"atoms": "Ge2–Ge4", "group": "GeH₃", "length_ang": 2.45, "bond_order": 0.96, "charge": 0.27, "angle_from_the_leaving_atom": 114}]}, {"point": "saddle 1", "what": "Between the two ends of its descents, Ge2–F6 forms, Ge2–Si5 breaks, H10 moves from O1 to O9 and H26 moves from O9 to Si5.", "unstable_mode_per_cm": "682i", "that_mode_mostly_changes": ["O1–H10", "O9–H10"], "free_energy_at_25_C_kJ_per_mol": {"ωB97M-V": 154.1, "PBE0-D3(BJ)": 152.6, "r²SCAN-D4": 146.6, "LC-ωPBE-D3(BJ)": 165.2, "ωB97M-V in C-PCM": 166.2}, "energy_without_thermal_terms_by_ωB97M-V_kJ_per_mol": 108.7, "centre": "Ge2", "centre's_charge": 0.87, "centre's_neighbours": [{"atoms": "Ge2–Si5", "group": "SiH₃, which leaves", "length_ang": 3.633, "bond_order": 0.08, "charge": -0.21}, {"atoms": "Ge2–O1", "group": "OH", "length_ang": 1.862, "bond_order": 0.68, "charge": -0.76, "hydrogen_bonds_accepted": 1, "angle_from_the_leaving_atom": 91}, {"atoms": "Ge2–Si3", "group": "SiH₃", "length_ang": 2.407, "bond_order": 0.94, "charge": 0.46, "angle_from_the_leaving_atom": 72}, {"atoms": "Ge2–Ge4", "group": "GeH₃", "length_ang": 2.454, "bond_order": 0.94, "charge": 0.3, "angle_from_the_leaving_atom": 79}, {"atoms": "Ge2–F6", "group": "F", "length_ang": 1.845, "bond_order": 0.55, "charge": -0.58, "hydrogen_bonds_accepted": 1, "angle_from_the_leaving_atom": 173}], "other_changing_bonds": [{"atoms": "O1–H10", "length_ang": 1.235, "bond_order": 0.39}, {"atoms": "Si5–H26", "length_ang": 2.166, "bond_order": 0.26}, {"atoms": "O9–H10", "length_ang": 1.181, "bond_order": 0.44}, {"atoms": "O9–H26", "length_ang": 1.053, "bond_order": 0.62}]}, {"point": "the products' complex", "molecules": "Ge₂SiH₇OF + SiH₄ + 3 H₂O", "free_energy_at_25_C_kJ_per_mol": {"ωB97M-V": -10.8, "PBE0-D3(BJ)": 8.5, "r²SCAN-D4": -1.1, "LC-ωPBE-D3(BJ)": -1.4, "ωB97M-V in C-PCM": -1.6}, "energy_without_thermal_terms_by_ωB97M-V_kJ_per_mol": -59.2, "centre": "Ge2", "centre's_charge": 0.93, "centre's_neighbours": [{"atoms": "Ge2–Si5", "group": "SiH₄, which leaves", "length_ang": 4.468, "bond_order": 0, "charge": 0.57}, {"atoms": "Ge2–O1", "group": "OH", "length_ang": 1.811, "bond_order": 0.78, "charge": -0.85, "hydrogen_bonds_accepted": 1}, {"atoms": "Ge2–Si3", "group": "SiH₃", "length_ang": 2.407, "bond_order": 0.94, "charge": 0.43}, {"atoms": "Ge2–Ge4", "group": "GeH₃", "length_ang": 2.451, "bond_order": 0.93, "charge": 0.27}, {"atoms": "Ge2–F6", "group": "F", "length_ang": 1.823, "bond_order": 0.57, "charge": -0.61, "hydrogen_bonds_accepted": 0}], "imaginary_modes_counted_as_real_per_cm": ["16i"]}], "barrier": {"at_25_C_kJ_per_mol": {"ωB97M-V": 154.1, "PBE0-D3(BJ)": 152.6, "r²SCAN-D4": 146.6, "LC-ωPBE-D3(BJ)": 165.2, "ωB97M-V in C-PCM": 166.2}, "range_over_the_methods_kJ_per_mol": 19.6, "that_range_as_percent_of_ωB97M-V's_barrier": 13, "by_ωB97M-V_it_runs": "from the separate reactants to saddle 1", "its_parts_by_ωB97M-V_kJ_per_mol": {"energy_in_a_vacuum": 128.7, "the_continuum": -20.0, "zero_point_energy": -6.7, "thermal_enthalpy": 0.3, "minus_T_times_entropy": 51.8}, "the_same_rise_by_the_structures'_B3LYP-D4_kJ_per_mol": 160.0}, "rates": [{"celsius": 25, "barrier_by_ωB97M-V_kJ_per_mol": 154.1, "log10_of_the_rate_per_second_with_1_mol_per_L_of_etchant": {"ωB97M-V": -14.2, "PBE0-D3(BJ)": -13.9, "r²SCAN-D4": -12.9, "LC-ωPBE-D3(BJ)": -16.1, "ωB97M-V in C-PCM": -16.3}, "log10_of_the_dilute_rate_constant_from_the_separate_reactants_by_ωB97M-V_L_per_mol_s": -14.2}, {"celsius": 80, "barrier_by_ωB97M-V_kJ_per_mol": 164.0, "log10_of_the_rate_per_second_with_1_mol_per_L_of_etchant": {"ωB97M-V": -11.4, "PBE0-D3(BJ)": -11.2, "r²SCAN-D4": -10.3, "LC-ωPBE-D3(BJ)": -13.0, "ωB97M-V in C-PCM": -13.2}}], "another_path": {"mechanism": "direct: no adduct of the new group was found to lie on the path", "points": ["the reactants' complex", {"point": "saddle 2", "what": "Between the two ends of its descents, Ge2–F6 forms, Ge2–Si5 breaks, H20 moves from F6 to O7 and H24 moves from O7 to O8.", "unstable_mode_per_cm": "41i", "that_mode_mostly_changes": ["Ge2–Si5"], "free_energy_at_25_C_kJ_per_mol": {"ωB97M-V": 157.9, "PBE0-D3(BJ)": 157.7, "r²SCAN-D4": 153.6, "LC-ωPBE-D3(BJ)": 173.9, "ωB97M-V in C-PCM": 172.6}, "energy_without_thermal_terms_by_ωB97M-V_kJ_per_mol": 105.9, "centre": "Ge2", "centre's_charge": 0.91, "centre's_neighbours": [{"atoms": "Ge2–Si5", "group": "SiH₃, which leaves", "length_ang": 3.816, "bond_order": 0.06, "charge": -0.27}, {"atoms": "Ge2–O1", "group": "OH", "length_ang": 1.84, "bond_order": 0.69, "charge": -0.82, "hydrogen_bonds_accepted": 1, "angle_from_the_leaving_atom": 60}, {"atoms": "Ge2–Si3", "group": "SiH₃", "length_ang": 2.409, "bond_order": 0.93, "charge": 0.41, "angle_from_the_leaving_atom": 72}, {"atoms": "Ge2–Ge4", "group": "GeH₃", "length_ang": 2.449, "bond_order": 0.94, "charge": 0.3, "angle_from_the_leaving_atom": 102}, {"atoms": "Ge2–F6", "group": "F", "length_ang": 1.833, "bond_order": 0.57, "charge": -0.58, "hydrogen_bonds_accepted": 1, "angle_from_the_leaving_atom": 149}], "other_changing_bonds": [{"atoms": "O7–H24", "length_ang": 1.566, "bond_order": 0.17}, {"atoms": "O8–H24", "length_ang": 1.022, "bond_order": 0.66}]}, {"point": "intermediate 1", "what": "an intermediate with the bond broken and a new group on the centre", "molecules": "Ge₂SiH₇OF + SiH₃⁻ + H₃O⁺ + 2 H₂O", "free_energy_at_25_C_kJ_per_mol": {"ωB97M-V": 153.3, "PBE0-D3(BJ)": 151.8, "r²SCAN-D4": 146.6, "LC-ωPBE-D3(BJ)": 169.1, "ωB97M-V in C-PCM": 165.1}, "energy_without_thermal_terms_by_ωB97M-V_kJ_per_mol": 103.4, "centre": "Ge2", "centre's_charge": 0.9, "centre's_neighbours": [{"atoms": "Ge2–Si5", "group": "SiH₃, which leaves", "length_ang": 4.225, "bond_order": 0, "charge": -0.23}, {"atoms": "Ge2–O1", "group": "OH", "length_ang": 1.815, "bond_order": 0.78, "charge": -0.82, "hydrogen_bonds_accepted": 1, "angle_from_the_leaving_atom": 45}, {"atoms": "Ge2–Si3", "group": "SiH₃", "length_ang": 2.41, "bond_order": 0.94, "charge": 0.44, "angle_from_the_leaving_atom": 70}, {"atoms": "Ge2–Ge4", "group": "GeH₃", "length_ang": 2.442, "bond_order": 0.95, "charge": 0.3, "angle_from_the_leaving_atom": 151}, {"atoms": "Ge2–F6", "group": "F", "length_ang": 1.843, "bond_order": 0.54, "charge": -0.58, "hydrogen_bonds_accepted": 1, "angle_from_the_leaving_atom": 91}]}, {"point": "saddle 3", "what": "Between the two ends of its descents, H10 moves from O1 to Si5 and H20 moves from O7 to O1.", "unstable_mode_per_cm": "984i", "that_mode_mostly_changes": ["O1–H10", "Si5–H10"], "free_energy_at_25_C_kJ_per_mol": {"ωB97M-V": 145.3, "PBE0-D3(BJ)": 139.6, "r²SCAN-D4": 129.4, "LC-ωPBE-D3(BJ)": 156.2, "ωB97M-V in C-PCM": 154.2}, "energy_without_thermal_terms_by_ωB97M-V_kJ_per_mol": 114.0, "note": "By ωB97M-V, with the thermal terms, it lies under a neighbouring minimum, and so is no barrier from that side.", "centre": "Ge2", "centre's_charge": 0.89, "centre's_neighbours": [{"atoms": "Ge2–Si5", "group": "SiH₃, which leaves", "length_ang": 4.172, "bond_order": 0, "charge": -0.06}, {"atoms": "Ge2–O1", "group": "OH", "length_ang": 1.805, "bond_order": 0.8, "charge": -0.82, "hydrogen_bonds_accepted": 1, "angle_from_the_leaving_atom": 42}, {"atoms": "Ge2–Si3", "group": "SiH₃", "length_ang": 2.41, "bond_order": 0.94, "charge": 0.43, "angle_from_the_leaving_atom": 72}, {"atoms": "Ge2–Ge4", "group": "GeH₃", "length_ang": 2.445, "bond_order": 0.94, "charge": 0.3, "angle_from_the_leaving_atom": 150}, {"atoms": "Ge2–F6", "group": "F", "length_ang": 1.846, "bond_order": 0.54, "charge": -0.59, "hydrogen_bonds_accepted": 1, "angle_from_the_leaving_atom": 92}], "other_changing_bonds": [{"atoms": "O1–H10", "length_ang": 1.165, "bond_order": 0.46}, {"atoms": "O1–H20", "length_ang": 1.312, "bond_order": 0.34}, {"atoms": "Si5–H10", "length_ang": 1.913, "bond_order": 0.46}, {"atoms": "O7–H20", "length_ang": 1.126, "bond_order": 0.5}], "other_imaginary_modes_counted_as_real_per_cm": ["15i"]}, "the products' complex"], "barrier_at_25_C_kJ_per_mol": {"ωB97M-V": 157.9, "PBE0-D3(BJ)": 157.7, "r²SCAN-D4": 153.6, "LC-ωPBE-D3(BJ)": 173.9, "ωB97M-V in C-PCM": 172.6}}, "net_reaction": {"about": "That bond's reaction with the neutral reagent, between separate molecules in the continuum with no explicit water, each at 1 mol/L but for water, which is pure. Against eight measured equilibria, ωB97M-V's net reactions are 28 kJ/mol (109%) too favourable for the four in which HF replaces a borate's OH, and 6 (47%) off on average for the rest. Against the NBS tables (Wagman et al., J. Phys. Chem. Ref. Data 11, Suppl. 2, 1982), ωB97M-V in SMD hydrates a lone HF 14 kJ/mol (43%) too weakly, and a water 4 kJ/mol (16%) too strongly, which by itself makes the side with HF too high.", "smiles": "F + [OH][Ge]([SiH3])([SiH3])[GeH3] >> [OH][Ge]([F])([SiH3])[GeH3] + [SiH4]", "free_energy_at_25_C_kJ_per_mol": {"ωB97M-V": -60.8, "PBE0-D3(BJ)": -41.4, "r²SCAN-D4": -57.2, "LC-ωPBE-D3(BJ)": -49.4, "CCSD(T)": -48.9, "ωB97M-V in C-PCM": -57.6}, "energy_without_thermal_terms_by_ωB97M-V_kJ_per_mol": -52.3}, "other_saddles_or_held_points": {"about": "These are the structures' own B3LYP-D4 energies, with no thermal terms, above the reactants' complex. None is on the paths above.", "list": [{"between": ["an adduct", "a side reaction's product"], "is_a_saddle": true, "energy_kJ_per_mol": 40.0, "changing_bonds_ang": ["O–Ge 2.66", "F–H 1.34", "O–H 1.07", "O–H 1.21", "O–H 1.21"]}, {"between": ["the reactants' complex", "an adduct"], "is_a_saddle": true, "energy_kJ_per_mol": 40.5, "changing_bonds_ang": ["O–H 1.21", "Ge–O 2.68", "F–H 1.34", "O–H 1.22", "O–H 1.07"]}, {"between": ["intermediate 1", "an intermediate with the bond broken and a new group on the centre"], "is_a_saddle": true, "energy_kJ_per_mol": 159.6, "changing_bonds_ang": ["O–H 1.25", "O–H 1.17"]}, {"between": ["the reactants' complex", "an intermediate with the bond broken and a new group on the centre"], "is_a_saddle": false, "energy_kJ_per_mol": 161.4, "changing_bonds_ang": ["Ge–Si 4.30"]}, {"between": ["the products' complex", "an adduct"], "is_a_saddle": true, "energy_kJ_per_mol": 161.7, "changing_bonds_ang": ["O–H 1.21", "Ge–Si 3.37", "O–H 1.20"]}]}, "starts_in_the_search": 8641, "series": ["Ge(OH)–SiH₃, with SiH₃ or GeH₃ on the centre, in which what changes is the number of GeH₃ groups on the centre", "Ge(GeH₃)(SiH₃)(OH)–SiH₃ with each etchant"], "structures_ang": {"the separate cluster": ["O 1.771 1.108 -0.641", "Ge 0.287 0.141 -0.099", "Si 0.921 -2.104 -0.653", "Si 0.048 0.493 2.266", "Ge -1.637 0.952 -1.382", "H 1.632 2.059 -0.512", "H 2.165 -2.480 0.067", "H -0.170 -3.029 -0.253", "H 1.152 -2.228 -2.116", "H 1.267 0.031 2.982", "H -0.153 1.938 2.547", "H -1.126 -0.265 2.771", "H -2.907 0.175 -0.982", "H -1.387 0.758 -2.891", "H -1.862 2.452 -1.104"], "the reactants' complex": ["O 0.758 1.084 0.591", "Ge -0.391 -0.191 1.354", "Si 1.069 -1.557 2.684", "Ge -1.450 -1.414 -0.486", "Si -1.906 1.183 2.607", "F -0.159 2.779 -0.783", "O -0.525 1.547 -3.170", "O 2.662 -0.116 -0.821", "O 1.265 -0.536 -3.118", "H 0.249 2.013 -0.156", "H 2.108 -2.161 1.811", "H 1.727 -0.738 3.734", "H 0.275 -2.636 3.324", "H -0.412 -2.284 -1.221", "H -2.548 -2.328 0.093", "H -2.087 -0.428 -1.483", "H -2.868 0.302 3.318", "H -1.155 1.996 3.597", "H -2.648 2.084 1.690", "H -0.427 2.023 -2.314", "H -1.409 1.152 -3.128", "H 0.606 0.204 -3.146", "H 2.844 -0.982 -0.424", "H 1.500 0.647 0.076", "H 2.189 -0.313 -1.672", "H 0.732 -1.331 -2.959"], "saddle 1": ["O 1.076 0.121 -1.045", "Ge -0.653 0.480 -0.455", "Si -0.747 2.838 0.021", "Ge -1.558 -1.485 0.704", "Si 0.554 1.017 2.930", "F -1.435 0.359 -2.122", "O -0.993 -2.107 -3.319", "O 1.226 -2.401 -1.756", "O 2.722 0.840 0.562", "H 1.980 0.489 -0.287", "H -1.349 3.046 1.356", "H -1.602 3.463 -1.021", "H 0.625 3.388 -0.054", "H -1.983 -2.491 -0.379", "H -0.456 -2.075 1.594", "H -2.769 -1.047 1.539", "H 0.517 2.313 3.717", "H -0.923 0.678 2.963", "H 1.034 0.074 4.020", "H -1.261 -1.237 -2.958", "H -1.726 -2.703 -3.099", "H 1.031 -2.977 -1.001", "H 0.411 -2.424 -2.320", "H 1.197 -0.854 -1.287", "H 3.050 1.731 0.347", "H 2.033 0.962 1.349"], "the products' complex": ["O -0.496 0.333 -2.095", "Ge -1.613 0.598 -0.694", "Si -1.121 2.815 0.103", "Ge -1.857 -1.426 0.667", "Si 1.030 0.652 2.908", "F -3.220 0.786 -1.534", "O -0.028 -2.323 -2.456", "O 2.028 -2.051 -0.647", "O 2.146 0.628 -1.310", "H 1.207 0.631 -1.615", "H 0.297 2.859 0.535", "H -2.014 3.132 1.242", "H -1.345 3.769 -1.011", "H -2.448 -2.542 -0.209", "H -0.472 -1.832 1.197", "H -2.797 -1.110 1.842", "H 1.179 -0.510 3.818", "H 1.585 1.867 3.556", "H -0.408 0.866 2.614", "H 0.344 -2.561 -3.318", "H 0.739 -2.331 -1.831", "H 1.613 -2.111 0.227", "H 2.146 -1.081 -0.802", "H -0.396 -0.632 -2.313", "H 2.147 1.184 -0.516", "H 1.754 0.390 1.642"], "saddle 2": ["O -0.779 -0.028 -1.319", "Ge -0.452 -1.509 -0.277", "Si 0.870 -0.951 1.659", "Ge -0.129 -3.492 -1.677", "Si 2.430 0.728 -1.398", "F -2.157 -1.654 0.381", "O -2.720 0.551 1.958", "O -1.646 1.931 0.062", "O 0.542 3.110 0.768", "H 0.155 0.286 -1.544", "H 0.739 0.495 1.947", "H 0.357 -1.745 2.805", "H 2.281 -1.312 1.394", "H -0.320 -4.740 -0.800", "H 1.298 -3.446 -2.244", "H -1.168 -3.459 -2.811", "H 3.647 -0.136 -1.109", "H 3.007 1.516 -2.567", "H 2.705 1.783 -0.318", "H -2.695 -0.321 1.511", "H -3.659 0.737 2.115", "H 1.289 2.610 0.377", "H -1.323 1.151 -0.541", "H -2.085 1.476 0.866", "H -0.801 2.417 0.370", "H 0.615 4.003 0.395"], "intermediate 1": ["O -0.784 0.395 -0.443", "Ge -0.322 -1.198 -1.180", "Si -1.534 -2.993 -0.122", "Ge 0.000 -0.804 -3.569", "Si -1.696 0.031 2.621", "F 1.390 -1.425 -0.537", "O 0.974 2.201 -0.212", "O 3.048 0.742 -0.664", "O 0.853 2.729 2.322", "H -1.131 0.269 0.525", "H -0.916 -3.286 1.191", "H -2.951 -2.589 0.029", "H -1.438 -4.184 -1.004", "H -1.369 -0.513 -4.203", "H 0.939 0.404 -3.719", "H 0.628 -2.060 -4.193", "H -1.015 1.080 3.512", "H -1.322 -1.182 3.460", "H -3.107 0.234 3.155", "H 0.229 1.486 -0.348", "H 0.948 2.444 0.779", "H 0.563 3.633 2.522", "H 2.584 -0.123 -0.681", "H 3.414 0.855 -1.556", "H 1.849 1.703 -0.394", "H 0.164 2.150 2.710"], "saddle 3": ["O -0.552 -0.618 -0.272", "Ge 0.819 -1.400 0.604", "Si 2.478 -2.106 -0.994", "Ge -0.086 -2.696 2.469", "Si 0.212 0.741 -2.926", "F 1.619 0.047 1.423", "O -1.925 1.027 0.888", "O -2.138 2.909 -0.952", "O -0.169 1.679 2.728", "H -0.246 -0.139 -1.289", "H 1.797 -2.833 -2.092", "H 3.437 -3.007 -0.309", "H 3.185 -0.912 -1.515", "H 1.076 -3.193 3.345", "H -0.871 -3.886 1.895", "H -1.015 -1.772 3.274", "H 1.621 1.251 -3.135", "H -0.045 0.074 -4.260", "H -0.557 2.038 -3.142", "H -1.311 0.242 0.364", "H -2.043 1.771 0.219", "H 0.119 2.606 2.723", "H -1.623 2.600 -1.722", "H -3.040 3.031 -1.289", "H -1.320 1.371 1.620", "H 0.579 1.174 2.344"]}, "run_times": ["search by a learned potential (OrbMol-v2) plus a model of solvation (26 atoms): 835 s on 32 vCPUs (AMD EPYC).", "convergence of saddles, with the descents to their ends, by B3LYP-D4 in C-PCM water, in PySCF, 11 runs (26 atoms): 157 to 2,349 s each on 8 vCPUs (AMD EPYC, Intel Xeon).", "relaxation of the lowest candidates by B3LYP-D4 in C-PCM water, in PySCF, 4 runs (15 to 26 atoms): 137 to 546 s each on 8 vCPUs (AMD EPYC, Intel Xeon).", "vibrations by B3LYP-D4 in C-PCM water, in PySCF, 8 runs (12 to 26 atoms): 90 to 1,445 s each on 16 vCPUs (AMD EPYC, Intel Xeon).", "def2-TZVPD single points in PySCF, in four functionals in SMD water, and in ωB97M-V also in C-PCM and a vacuum, 14 runs (2 to 26 atoms): 11 to 1,381 s each on 4 vCPUs (AMD EPYC, Intel Xeon).", "search by a learned potential (OrbMol-v2) plus a model of solvation, 3 runs (11 to 15 atoms): 43 to 238 s each on 16 vCPUs (AMD EPYC, Intel Xeon).", "relaxation of the lowest candidates by B3LYP-D4 in C-PCM water, in PySCF, 4 runs (2 to 12 atoms): 12 to 178 s each on 4 vCPUs (AMD EPYC).", "vibrations by B3LYP-D4 in C-PCM water, in PySCF, 3 runs (2 to 11 atoms): 7 to 113 s each on 4 vCPUs (AMD EPYC).", "search by a learned potential (OrbMol-v2) plus a model of solvation, 2 runs (2 to 5 atoms): 11 to 16 s each on 4 vCPUs (AMD EPYC)."]}